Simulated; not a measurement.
{"material": "amorphous SiO₂/largely crystalline HfO₂ with an oxide layer of 75% Dy and 25% Ti", "family": "dipole layers between amorphous silica and largely crystalline hafnia", "design": {"dopant": "Dy", "codopant": "Ti", "share": 25}, "added_cations_1e14_per_cm2": {"Dy": 5.44, "Ti": 1.81}, "method": "Learned potentials made this structure. NEP89 quenched the two films, and PET-MAD relaxed them, and then, with every mass set to 25 u, melted the middle of the stack at 5000 K, held it at 3200 K for 4.5 ps, cooled it to 1400 K in 9 ps and then to 100 K, and relaxed it. r²SCAN in our DFT code at 500 eV (PAW, Γ point, dipole correction) then relaxed it for up to 12 steps, towards 0.12 eV/Å. Atoms tagged 0 stayed where the potentials put them, and those tagged 2 moved as one body. The undoped stacks' and crystalline oxides' values were calculated beforehand in our DFT code, with the same PAW files. A threshold shift is the vacuum step of a blank, which is the same stack with a layer of HfO₂, less this stack's. The learned potential is poor for open 4f shells, so it melted Y in place of Dy, and only the DFT relaxation tells the two apart. There Dy is trivalent, with its 4f electrons held in the core, so their levels are left out of the gap.", "check_against_measurements": "This method missed its check: for six elements, differences between mean shifts were 0.32 V off, where 0.25 was allowed and predicting no change gives 0.44. That supports a large change's direction, and not its size. The other quantities are unchecked. Measured with Dy alone, in other stacks: about −0.25 V from a 1 nm cap, of which an unknown share reached the interface (Van Elshocht et al., Journal of Vacuum Science and Technology B 27, 209, 2009). Measured with Ti alone, in other stacks: about +0.25 V for 1 nm of its oxide (Maeng et al., Applied Physics Letters 96, 082905, 2010).", "limits": "There is no silicon channel, gate metal or fixed charge, and the layer was put at the interface by hand. The potentials have no explicit long-range electrostatics. PET-MAD's energies favour large dipoles more than r²SCAN's do, so it probably exaggerates differences between layers. The slab's free faces can set its gap. The melt's height is fixed by an assumed volume for each oxide, which the added thickness mostly repeats.", "note": "This is one small glass. Its step scatters from glass to glass by 0.6 to 1.2 V, depending on the layer, so only the mean of many is a prediction. A state's shares are as our DFT code divides it among the atoms, and another division would give other shares.", "caution": "Some of these results are doubtful; see the notes after them.", "zero_of_the_shifts": "The blank only adds HfO₂ to HfO₂, which should shift nothing, yet its vacuum step lies 0.26 ± 0.05 V from that of the stack with no layer, for an unknown cause. So the zero of these shifts is unsure by about that much, and those from the blank were mostly more negative than the measured ones. This layer's mean shift is negative from the blank and positive from the stack with no layer, so the calculation doesn't show which way it moves a threshold.", "threshold_shift_of_all_cells_V": {"mean": -0.188, "standard_error": 0.069, "cells": 127, "mean_from_the_stack_with_no_layer": 0.077}, "r2SCAN": {"vacuum_step_hafnia_less_silica_eV": -1.176, "slab_gap_eV": 3.195, "highest_filled_state_shares": {"Si": 0.03, "O": 0.95, "Hf": 0.01, "Dy": 0.02, "Ti": 0.0}, "lowest_empty_state_shares": {"Si": 0.0, "O": 0.22, "Hf": 0.05, "Dy": 0.02, "Ti": 0.71}, "threshold_shift_V": -0.607, "largest_force_left_eV_per_angstrom": 0.116, "dopants": {"Dy": {"effective_coordination_number": 5.05, "oxygen_bond_angstrom": 2.24, "share_of_its_oxygens_on_Si": 0.24, "share_of_its_oxygens_on_Hf": 0.76}, "Ti": {"effective_coordination_number": 4.97, "oxygen_bond_angstrom": 1.93, "share_of_its_oxygens_on_Si": 0.0, "share_of_its_oxygens_on_Hf": 1.0}}, "Si_O_Si_bridges": 44, "oxygens_on_one_Si": 7, "O_O_bonds": 0}, "structure_from_the_learned_potentials": {"cell_angstrom": [10.5, 10.5, 29.0], "elements": "Si Si Si O O Si O Si O O O O O Si O Si O Si O O O Si O O Si O O O O O Si Si Si O Si Si O Si O O O O Si O Si O O O O O Si Si O O O Si Si O O O Si O O Si O O O O O O O O O O Hf O Hf Hf Hf O O Hf O O O O O O Hf Hf O Hf Hf O O Hf Hf O O Hf Hf Hf O O O Hf O Hf O Hf Hf O O O O O Hf O O Hf O O O O O O O O O O Hf O O O O O Hf O O Hf O O O Hf Dy Dy O O Ti Ti O O Dy O Dy Dy O O O Dy O O O O O", "tags": "011111111000010101011101111100100011001111100111110000000001000010010111211122221121122112212122121221212111221211121122111121211211222121222221111111111111111111111", "positions_angstrom": [[6.223, 4.49, 6.432], [6.837, 4.674, 9.412], [8.501, 2.53, 10.386], [1.091, 3.446, 20.179], [7.036, 7.794, 11.087], [2.442, 5.831, 9.497], [1.193, 4.956, 8.93], [8.4, 6.98, 10.761], [2.621, 5.892, 13.192], [4.187, 0.811, 5.781], [7.568, 8.087, 5.883], [6.368, 3.982, 7.96], [7.666, 4.291, 5.684], [5.467, 7.981, 11.511], [9.73, 7.758, 7.364], [4.091, 0.063, 11.671], [4.166, 2.169, 7.975], [7.815, 0.438, 12.273], [9.373, 4.705, 7.618], [8.725, 1.736, 11.775], [4.563, 4.151, 12.637], [1.73, 9.665, 12.759], [4.89, 8.663, 6.236], [5.821, 3.234, 14.957], [9.633, 8.29, 12.932], [5.632, 5.689, 9.704], [4.616, 8.092, 10.131], [7.128, 0.037, 10.807], [3.679, 10.112, 8.075], [10.27, 10.38, 7.092], [7.493, 0.171, 9.197], [9.988, 9.17, 8.105], [6.169, 7.696, 6.692], [6.127, 0.39, 8.257], [5.031, 7.021, 9.016], [3.791, 5.491, 12.196], [9.416, 6.224, 5.334], [9.2, 7.764, 5.829], [9.787, 3.455, 10.032], [3.242, 5.12, 10.691], [2.66, 8.876, 13.77], [9.693, 7.692, 10.025], [0.725, 8.221, 10.19], [8.571, 9.499, 8.783], [10.389, 3.931, 8.631], [3.578, 6.449, 8.423], [8.362, 1.542, 9.11], [7.138, 3.433, 10.408], [1.828, 7.121, 10.27], [8.766, 9.638, 12.688], [9.216, 4.729, 5.988], [3.746, 9.859, 6.455], [6.428, 7.874, 8.315], [5.076, 3.48, 5.826], [2.205, 9.547, 5.914], [0.645, 10.102, 5.758], [0.906, 2.618, 6.089], [0.977, 9.071, 8.726], [0.717, 1.18, 5.286], [3.981, 1.124, 12.83], [3.995, 2.358, 6.355], [5.842, 6.102, 6.394], [2.51, 2.918, 5.963], [4.596, 0.791, 8.738], [4.496, 0.844, 10.315], [0.59, 2.769, 7.709], [10.373, 3.712, 5.412], [0.546, 8.653, 11.909], [10.183, 8.895, 5.063], [4.427, 5.271, 16.432], [2.576, 9.984, 11.399], [4.945, 6.696, 12.318], [9.786, 4.688, 22.114], [9.045, 6.919, 12.291], [9.76, 2.231, 19.807], [8.04, 3.25, 19.746], [1.038, 0.553, 22.408], [6.286, 8.462, 23.504], [2.782, 3.215, 23.507], [6.286, 9.935, 22.115], [7.978, 0.734, 20.243], [9.735, 7.324, 19.749], [6.286, 1.963, 21.922], [1.074, 0.843, 20.249], [2.577, 6.105, 18.402], [4.534, 1.918, 23.88], [1.036, 1.923, 23.88], [9.766, 0.69, 18.422], [6.421, 2.179, 19.837], [9.786, 3.217, 23.507], [2.788, 9.938, 22.121], [9.565, 3.821, 16.381], [6.283, 3.214, 23.506], [1.041, 6.054, 20.318], [1.036, 7.171, 23.88], [9.789, 8.466, 23.509], [4.296, 5.01, 18.427], [2.786, 1.966, 21.921], [0.696, 5.092, 16.192], [4.536, 0.551, 22.406], [4.534, 5.8, 22.4], [7.951, 10.097, 18.356], [6.289, 7.212, 21.918], [4.479, 6.113, 20.211], [8.032, 1.919, 23.878], [10.285, 7.024, 16.366], [9.949, 8.212, 14.5], [2.802, 2.242, 19.802], [8.037, 7.168, 23.873], [1.035, 5.805, 22.404], [6.394, 7.252, 19.733], [1.032, 4.365, 23.933], [2.679, 0.947, 18.305], [10.126, 6.017, 18.267], [10.384, 2.275, 15.506], [4.535, 4.36, 23.928], [1.002, 10.096, 18.52], [0.997, 8.58, 19.886], [9.792, 1.968, 21.923], [2.787, 8.464, 23.507], [4.066, 0.959, 15.686], [6.176, 5.879, 18.24], [1.18, 10.44, 16.426], [8.085, 8.538, 19.67], [8.034, 4.361, 23.929], [3.08, 8.966, 18.213], [9.788, 9.938, 22.12], [8.06, 6.16, 20.318], [7.694, 3.173, 16.693], [6.285, 4.685, 22.115], [2.753, 7.516, 19.844], [9.917, 8.556, 17.781], [4.538, 7.166, 23.873], [2.785, 7.215, 21.92], [9.797, 7.217, 21.921], [4.514, 0.803, 20.264], [8.035, 5.8, 22.402], [8.676, 5.692, 15.832], [2.783, 4.688, 22.118], [8.036, 0.55, 22.407], [4.538, 9.608, 23.932], [8.035, 9.61, 23.932], [1.038, 9.614, 23.937], [4.248, 2.721, 13.912], [9.871, 0.184, 15.088], [6.599, 4.96, 16.1], [10.356, 3.364, 18.144], [6.053, 8.89, 18.266], [4.613, 9.877, 18.94], [1.073, 4.789, 18.812], [4.71, 3.305, 19.514], [6.25, 0.922, 18.221], [2.947, 9.381, 15.779], [8.034, 10.382, 16.363], [6.435, 1.341, 15.837], [2.585, 5.625, 15.272], [8.103, 5.686, 9.841], [0.811, 0.239, 13.464], [5.129, 9.402, 12.197], [2.076, 2.095, 16.405], [7.109, 0.831, 13.652], [4.549, 8.629, 20.233], [2.706, 3.408, 14.865], [1.679, 7.532, 16.061], [2.581, 3.62, 18.136]]}, "structure_after_r2SCAN": {"cell_angstrom": [10.5, 10.5, 29.0], "elements": "Si Si Si O O Si O Si O O O O O Si O Si O Si O O O Si O O Si O O O O O Si Si Si O Si Si O Si O O O O Si O Si O O O O O Si Si O O O Si Si O O O Si O O Si O O O O O O O O O O Hf O Hf Hf Hf O O Hf O O O O O O Hf Hf O Hf Hf O O Hf Hf O O Hf Hf Hf O O O Hf O Hf O Hf Hf O O O O O Hf O O Hf O O O O O O O O O O Hf O O O O O Hf O O Hf O O O Hf Dy Dy O O Ti Ti O O Dy O Dy Dy O O O Dy O O O O O", "tags": "011111111000010101011101111100100011001111100111110000000001000010010111211122221121122112212122121221212111221211121122111121211211222121222221111111111111111111111", "positions_angstrom": [[6.223, 4.49, 6.432], [6.843, 4.664, 9.409], [8.512, 2.525, 10.37], [1.178, 3.423, 20.04], [7.056, 7.775, 11.062], [2.464, 5.805, 9.443], [1.196, 4.952, 8.897], [8.418, 6.961, 10.735], [2.61, 5.869, 13.091], [4.187, 0.811, 5.781], [7.568, 8.087, 5.883], [6.368, 3.982, 7.96], [7.666, 4.291, 5.684], [5.483, 7.955, 11.476], [9.73, 7.758, 7.364], [4.123, 0.033, 11.643], [4.166, 2.169, 7.975], [7.858, 0.417, 12.23], [9.373, 4.705, 7.618], [8.758, 1.722, 11.746], [4.572, 4.122, 12.577], [1.791, 9.607, 12.69], [4.89, 8.663, 6.236], [5.898, 3.207, 14.858], [9.675, 8.268, 12.871], [5.645, 5.682, 9.698], [4.618, 8.071, 10.106], [7.146, 0.035, 10.783], [3.679, 10.112, 8.075], [10.27, 10.38, 7.092], [7.497, 0.179, 9.178], [9.988, 9.17, 8.105], [6.169, 7.696, 6.692], [6.127, 0.39, 8.257], [5.041, 7.003, 8.993], [3.8, 5.456, 12.126], [9.416, 6.224, 5.334], [9.2, 7.764, 5.829], [9.795, 3.457, 10.031], [3.27, 5.079, 10.62], [2.735, 8.817, 13.685], [9.712, 7.667, 9.997], [0.748, 8.183, 10.154], [8.571, 9.499, 8.783], [10.389, 3.931, 8.631], [3.604, 6.427, 8.376], [8.367, 1.551, 9.084], [7.145, 3.423, 10.405], [1.863, 7.097, 10.214], [8.824, 9.616, 12.602], [9.216, 4.729, 5.988], [3.746, 9.859, 6.455], [6.428, 7.874, 8.315], [5.076, 3.48, 5.826], [2.205, 9.547, 5.914], [0.645, 10.102, 5.758], [0.906, 2.618, 6.089], [0.977, 9.071, 8.726], [0.717, 1.18, 5.286], [3.984, 1.077, 12.81], [3.995, 2.358, 6.355], [5.842, 6.102, 6.394], [2.51, 2.918, 5.963], [4.596, 0.791, 8.738], [4.527, 0.852, 10.312], [0.59, 2.769, 7.709], [10.373, 3.712, 5.412], [0.594, 8.6, 11.862], [10.183, 8.895, 5.063], [4.514, 5.254, 16.299], [2.625, 9.938, 11.331], [4.957, 6.662, 12.267], [9.878, 4.668, 21.967], [9.069, 6.892, 12.26], [9.858, 2.204, 19.664], [8.144, 3.22, 19.602], [1.129, 0.532, 22.26], [6.378, 8.441, 23.357], [2.874, 3.194, 23.36], [6.378, 9.915, 21.968], [8.067, 0.71, 20.103], [9.822, 7.282, 19.612], [6.377, 1.942, 21.775], [1.154, 0.817, 20.116], [2.667, 6.085, 18.249], [4.626, 1.898, 23.732], [1.127, 1.903, 23.733], [9.846, 0.658, 18.286], [6.526, 2.158, 19.698], [9.877, 3.196, 23.36], [2.879, 9.918, 21.974], [9.636, 3.794, 16.249], [6.374, 3.193, 23.359], [1.137, 6.028, 20.169], [1.127, 7.151, 23.733], [9.88, 8.445, 23.362], [4.387, 4.983, 18.288], [2.878, 1.945, 21.774], [0.774, 5.064, 16.088], [4.627, 0.531, 22.259], [4.625, 5.779, 22.253], [8.034, 10.059, 18.237], [6.38, 7.191, 21.77], [4.571, 6.082, 20.059], [8.123, 1.898, 23.731], [10.364, 6.993, 16.253], [9.989, 8.198, 14.438], [2.895, 2.215, 19.657], [8.128, 7.148, 23.726], [1.126, 5.784, 22.257], [6.491, 7.212, 19.587], [1.123, 4.345, 23.786], [2.709, 0.935, 18.172], [10.197, 5.957, 18.14], [10.452, 2.257, 15.365], [4.626, 4.339, 23.781], [1.07, 10.065, 18.407], [1.088, 8.548, 19.758], [9.883, 1.947, 21.776], [2.878, 8.443, 23.36], [4.121, 0.979, 15.618], [6.272, 5.846, 18.091], [1.229, 10.42, 16.301], [8.174, 8.5, 19.541], [8.126, 4.34, 23.782], [3.163, 8.95, 18.095], [9.88, 9.917, 21.973], [8.149, 6.126, 20.167], [7.77, 3.15, 16.594], [6.376, 4.665, 21.968], [2.839, 7.487, 19.699], [9.997, 8.514, 17.673], [4.629, 7.146, 23.726], [2.876, 7.194, 21.773], [9.888, 7.197, 21.774], [4.596, 0.779, 20.113], [8.126, 5.78, 22.255], [8.761, 5.666, 15.693], [2.874, 4.667, 21.971], [8.127, 0.529, 22.26], [4.629, 9.588, 23.784], [8.126, 9.589, 23.785], [1.13, 9.593, 23.79], [4.301, 2.687, 13.863], [9.916, 0.174, 15.004], [6.691, 4.938, 15.969], [10.476, 3.299, 17.979], [6.145, 8.844, 18.137], [4.713, 9.834, 18.82], [1.164, 4.758, 18.666], [4.814, 3.268, 19.352], [6.341, 0.885, 18.094], [2.998, 9.384, 15.688], [8.101, 10.338, 16.257], [6.493, 1.322, 15.766], [2.662, 5.616, 15.179], [8.116, 5.669, 9.819], [0.872, 0.178, 13.389], [5.171, 9.379, 12.163], [2.094, 2.099, 16.309], [7.166, 0.784, 13.616], [4.638, 8.594, 20.109], [2.769, 3.41, 14.788], [1.747, 7.523, 15.961], [2.679, 3.605, 18.007]]}, "notes_on_the_results": {"known_limit": "Where our DFT code holds a lanthanide's 4f shell in the core, it uses pslibrary's PAW files with an added f projector. That projector was set by agreement with VASP, so a repeat in VASP isn't wholly independent. "}, "run_times": ["melt and quench of 2 cells with the learned potential PET-MAD, 64 runs (165 atoms): 1,990 to 5,839 s each on 4 vCPUs (AMD EPYC, Intel Xeon).", "r²SCAN relaxation in our DFT code, 128 runs (165 atoms): 114 to 1,464 s each on 16 vCPUs (AMD EPYC, Intel Xeon).", "HSE06 single point in our DFT code, 4 runs (165 atoms): 517 to 882 s each on 16 vCPUs (AMD EPYC)."]}